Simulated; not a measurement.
{"formula": "AgMnF6", "space_group": "P-1", "property": "relaxed structure and formation energy", "method": {"name": "r²SCAN+U (U = 1.7 eV on Mn)", "program": "dft", "known_error": "On oxides and halides with a U in our tests, it missed measured formation enthalpies by 0.03 eV per atom and volumes by 1% on average. Its competing phases and elements may have used any of our builds. Put on one zero, their energies agreed within 0.13 meV per atom in nine of ten, but about one magnetic run in fifty ended in another state."}, "notes": ["A learned potential took the relaxation's first steps, and DFT finished it. No distortion of lower symmetry was looked for, except any that an order of spins or orbitals brings, so the crystal may be unstable against one.", "The hull is built from a list of measured and predicted phases of these elements, in the same method. Most of those were relaxed by a learned potential and then loosely by DFT, which in a few left the potential's cell as it was.", "The energies of the metals with a U, and of O₂, F₂ and Cl₂, each have a shift that is fitted to measured formation enthalpies.", "In our tests on fluorides of Cr and Co, the method favoured the metal's higher valence by about 0.2 eV per metal atom, which bears on the energy above the hull.", "A label such as F1 counts that element's sites, in the structure's order.", "The formation energy is relative to fcc Ag, Mn's fitted energy and F₂'s fitted energy.", "r²SCAN+U can choose the wrong magnetic order, or give one to a crystal that really has none."], "caution": "Some of these results are doubtful; see the notes after them.", "structure": {"cell": {"a": 4.91, "b": 5.148, "c": 5.296, "alpha": 65.93, "beta": 89.32, "gamma": 59.11}, "sites": [["Ag", "1a", 0, 0, 0], ["Mn", "1f", 0.5, 0, 0.5], ["F", "2i", 0.1194, 0.1549, 0.2704], ["F", "2i", 0.2668, 0.1631, 0.7313], ["F", "2i", 0.4484, 0.4024, 0.2884]], "relaxed_in": "r²SCAN+U (U = 1.7 eV on Mn)", "before_relaxation": {"source": "a calculated one, made by putting other elements into a structure from the Materials Project or the Crystallography Open Database and relaxing it with the learned potential PET-OMat", "space_group": "P-1", "cell": {"a": 5.233, "b": 5.244, "c": 5.532, "alpha": 62.41, "beta": 89.88, "gamma": 60.38}, "sites": [["Ag", "1a", 0, 0, 0], ["Mn", "1f", 0.5, 0, 0.5], ["F", "2i", 0.1443, 0.1358, 0.2692], ["F", "2i", 0.2754, 0.1312, 0.7288], ["F", "2i", 0.4145, 0.4392, 0.2778]]}}, "values": {"formation_energy_eV_per_atom": -2.078, "energy_above_hull_meV_per_atom": 0, "band_gap_eV": 0.62, "gap_is_direct": false, "least_direct_gap_eV": 0.67, "density_g_per_cm3": 4.53, "volume_Å3_per_atom": 12.69, "magnetic_order": "ferrimagnetic", "kind_of_order_is_decided_in_this_method": true, "net_moment_μB_per_formula_unit": 2.0, "dimensions_of_bonding": 3, "is_polar": false, "nearest_neighbours_Å": {"Mn–F": 1.78, "Ag–F": 2.11}, "neighbours": {"Ag": "6 F (2 at 2.11, 2 at 2.13 and 2 at 2.44 Å) [AgF₆ octahedron, uneven bonds, angles 82 to 98°]", "Mn": "6 F (2 at 1.78 and 4 at 1.83 Å) [MnF₆ octahedron]", "F1": "1 Mn at 1.83 Å and 1 Ag at 2.11 Å (Mn–F–Ag 134°)", "F2": "1 Mn at 1.83 Å and 1 Ag at 2.13 Å (Mn–F–Ag 130°)", "F3": "1 Mn at 1.78 Å and 1 Ag at 2.44 Å (Mn–F–Ag 138°)"}, "shortest_distances_of_other_pairs_Å": {"Ag–Mn": 3.59}, "lowest_mixture_of_other_formulas": [{"formula": "MnF4", "space_group": "I4_1/a", "share_of_atoms": 0.625, "formation_energy_eV_per_atom": -2.434, "structure_is_from": "the Materials Project"}, {"formula": "AgF2", "space_group": "Pbca", "share_of_atoms": 0.375, "formation_energy_eV_per_atom": -1.342, "structure_is_from": "the Materials Project"}], "energy_above_that_mixture_meV_per_atom": -54}, "notes_on_the_results": {"notes": ["Through its 6 F, Ag shares corners with 6 Mn. Through its 6 F, Mn shares corners with 6 Ag.", "Another structure of this formula, one from Alexandria in space group Fm-3m, lies 61 meV per atom above the crystal.", "Occupations of the d shells' natural orbitals, out of 1 for each spin, with U = 1.7 eV on Mn: Mn, majority 0.99 × 2, 0.98, 0.42, 0.38 and minority 0.30, 0.28, 0.14 × 2, 0.12.", "The band gap is indirect, from the zone-boundary point k = (0, 0.5, 0.5) to the zone-boundary point k = (0, 0.5, 0). Both edges of the gap belong to the majority spin. The least direct gap within one spin lies at the zone-boundary point k = (0, 0.5, 0). Here k is in the reciprocal axes of the conventional cell.", "The crystal has moments on Ag, which has no U, and in our tests on such compounds the gap in r²SCAN+U was typically a third of HSE06's."]}, "run_times": {"relaxation_and_ground_state": ["r²SCAN+U single point, 11 runs (8 atoms): from 12 s (180 k-points, light settings) to 18 s (100 k-points, spin-polarised) on 4 vCPUs (AMD EPYC), summing to 2.9 min.", "r²SCAN+U single point, 32 runs (spin-polarised): from 6 s (8 atoms, 256 k-points, light settings) to 31 s (32 atoms, 60 k-points, light settings) on 16 vCPUs, summing to 7.2 min.", "r²SCAN+U search for the lowest filling of the orbitals (8 atoms, 3×3×3 k-mesh, spin-polarised, light settings): 18 s on 4 vCPUs (AMD EPYC).", "r²SCAN+U relaxation, 5 runs (spin-polarised): from 11 s (16 atoms, 90 k-points, 2 steps) to 38 s (16 atoms, 168 k-points, 10 steps) on 16 vCPUs, summing to 2.4 min.", "r²SCAN+U single point with band energies, 2 runs (8 atoms, 384 k-points, spin-polarised): 9 s (bands at 45 k-points) and 41 s (bands at 654 k-points) on 16 vCPUs.", "Together these used 3.0 vCPU-hours."]}}